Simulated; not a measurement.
{"formula": "Mg3PoSe2", "space_group": "Cc", "property": "relaxed structure and formation energy", "method": {"name": "r²SCAN+rVV10", "program": "our DFT code", "known_error": "On compounds with a large volume per atom in our tests, it missed measured formation enthalpies by 0.06 eV per atom and volumes by 1.7% on average."}, "notes": ["A learned potential took the relaxation's first steps, and DFT finished it. No distortion of lower symmetry was looked for, except any that an order of spins or orbitals brings, so the crystal may be unstable against one.", "The values with spin–orbit coupling rest on a further run, with no atom moved. All the others leave it out. In our tests on six compounds, our DFT code and VASP differed by 0.01 eV per atom on average in the coupling's effect on the formation energy.", "The hull is built from a list of measured and predicted phases of these elements, in the same method. Most of those were relaxed by a learned potential and then loosely by DFT, which in a few left the potential's cell as it was.", "Without spin–orbit coupling, which lowers free atoms of Tl, Pb, Bi and Po, the cohesive energy is too high.", "The density takes Po's mass number as 209.", "A label such as Mg1 counts that element's sites, in the structure's order.", "Our list of phases has no other structure of this formula, so none was compared.", "Nearly all the compounds of Po from which the hull is built are copies of like elements' compounds, so a missing competing phase is likelier than usual.", "Polonium has no stable isotope, so this crystal is radioactive.", "Without spin–orbit coupling, the gap in r²SCAN+rVV10 of a compound of Pb, Bi or Po can be far wider than the real one, as it is in PbTe and Bi₂Te₃.", "With spin–orbit coupling a gap in r²SCAN+rVV10 is usually too narrow, so it needn't be nearer the real one than the gap without."], "values": {"formation_energy_eV_per_atom": -1.191, "energy_above_hull_meV_per_atom": 36, "cohesive_energy_eV_per_atom": 3.41, "band_gap_eV": 2.24, "gap_is_direct": false, "least_direct_gap_eV": 2.28, "density_g_per_cm3": 4.18, "volume_Å3_per_atom": 29.09, "magnetic_order": "none", "formation_energy_with_spin_orbit_eV_per_atom": -1.152, "band_gap_with_spin_orbit_eV": 1.87, "least_direct_gap_with_spin_orbit_eV": 1.87, "dimensions_of_bonding": 3, "is_polar": true, "nearest_neighbours_Å": {"Mg–Se": 2.57, "Mg–Po": 2.82}, "neighbours": {"Mg1": "3 Se (1 at 2.58 and 2 at 2.59 Å) and 1 Po at 2.84 Å [MgSe₃, with angles of 111 and 114°]", "Mg2": "3 Se (1 at 2.59 and 2 at 2.60 Å) and 1 Po at 2.84 Å [MgSe₃, with angles of 112, 114 and 115°]", "Mg3": "2 Se at 2.57 Å and 2 Po at 2.82 and 2.85 Å", "Po": "4 Mg (1 at 2.82, 2 at 2.84 and 1 at 2.85 Å) [tetrahedron, angles 105 to 113°]", "Se1": "4 Mg (1 at 2.57, 1 at 2.58 and 2 at 2.60 Å) [SeMg₄ tetrahedron, angles 107 to 115°]", "Se2": "4 Mg (1 at 2.57 and 3 at 2.59 Å) [SeMg₄ tetrahedron, angles 104 to 114°]"}, "lowest_mixture_of_other_formulas": [{"formula": "MgSe", "space_group": "Fm-3m", "share_of_atoms": 0.667, "formation_energy_eV_per_atom": -1.473, "structure_is_from": "the Materials Project"}, {"formula": "MgPo", "space_group": "P6_3mc", "share_of_atoms": 0.333, "formation_energy_eV_per_atom": -0.733, "structure_is_by_analogy": true}], "energy_above_that_mixture_meV_per_atom": 36}, "structure": {"cell": {"a": 7.533, "b": 13.07, "c": 7.509, "beta": 109.2}, "sites": [["Mg", "4a", 0, 0.0818, 0], ["Mg", "4a", 0.036, 0.2356, 0.5025], ["Mg", "4a", 0.0423, 0.4011, 0.0284], ["Po", "4a", 0.3996, 0.0862, 0.131], ["Se", "4a", 0.3993, 0.2561, 0.6368], ["Se", "4a", 0.4018, 0.4175, 0.1357]], "relaxed_in": "r²SCAN+rVV10", "before_relaxation": {"source": "a guess, made by putting other elements into another crystal's structure, with its cell estimated from like compounds, by learned potentials and a fit to DFT's volumes", "space_group": "Cc", "cell": {"a": 7.554, "b": 13.097, "c": 7.532, "beta": 109.3}, "sites": [["Mg", "4a", 0, 0.0824, 0], ["Mg", "4a", 0.0341, 0.2362, 0.5013], ["Mg", "4a", 0.0412, 0.4028, 0.027], ["Po", "4a", 0.3987, 0.0865, 0.131], ["Se", "4a", 0.3983, 0.255, 0.6351], ["Se", "4a", 0.4014, 0.4175, 0.1351]]}}, "notes_on_the_results": {"notes": ["Through their 3 Se, Mg1 and Mg2 each share corners with 9 Mg (Mg–Se–Mg 104 to 115°). Through its 2 Se, Mg3 shares corners with 6 Mg (Mg–Se–Mg 104 to 111°). That count leaves out Po.", "The formation energy is relative to hcp Mg, simple cubic Po and trigonal Se.", "The relaxed crystal is itself among the listed phases, one built by analogy with a form of Mg₃TeSe₂.", "No moments survive from a start with parallel spins.", "The band gap is indirect, from the zone-boundary point k = (0, 1, 0) to Γ. The least direct gap lies at Γ. Here k is in the reciprocal axes of the conventional cell."]}, "run_times": {"relaxation_and_ground_state": ["The learned potential PET-MAD, first guess at the structure, which DFT may not use (12 atoms): 11 s on 4 vCPUs (Intel Xeon).", "Our DFT code, r²SCAN+rVV10 single point, 2 runs (12 atoms, 3×3×3 k-mesh): 57 s and 2.6 min (spin-polarised) on 4 vCPUs (Intel Xeon).", "Our DFT code, r²SCAN+rVV10 single point (12 atoms, 5×5×5 k-mesh): 34 s on 16 vCPUs (Intel Xeon).", "Our DFT code, r²SCAN+rVV10 relaxation (12 atoms, 3×3×3 k-mesh, 4 steps): 52 s on 16 vCPUs (Intel Xeon).", "Our DFT code, r²SCAN+rVV10 single point with band energies (12 atoms, 3×3×3 k-mesh, bands at 77 k-points): 41 s on 16 vCPUs (Intel Xeon).", "Our DFT code, r²SCAN+rVV10 single point with band energies (12 atoms, 3×3×3 k-mesh, bands at 10 k-points): 74 s on 4 vCPUs (Intel Xeon).", "Our DFT code, r²SCAN+rVV10+SOC single point with band energies, 2 runs (12 atoms, 3×3×3 k-mesh): 73 s (bands at 9 k-points) and 11 min (with a search for the band edges over many further k-points) on 16 vCPUs (Intel Xeon).", "Together these used 4.2 vCPU-hours."]}}